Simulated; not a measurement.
{"step": "SiH3CH3* → SiH2CH3* + H*", "covered_by": "Si*, 16 in the cell, or 13.7 a nm²", "face": "CoSi(100)", "about": "Part of a network of reactions for the thermal atomic layer deposition of CoSi on itself. The slab was cut from the crystal at rev-vdW-DF2's lattice (a = 4.419 Å), and is 7.5 Å thick, with its lowest 50% of atoms held and Co and Si outermost. In rev-vdW-DF2 it had the lowest surface energy, by only 1 to 3%, of 29 endings of 6 low-index faces that aren't polar, each in its smallest cell, at chemical potentials midway between those of the film's equilibria with its two neighbouring solids. In rev-vdW-DF2's tests of this slab with Cl, CO and an adatom, a finer k-mesh than the energies' moved an energy of adsorption by up to 0.008 eV (0.5%), a wider cell (where the site was the same) by 0.005 eV (0.3%), and more held layers by 0.01 eV (0.7%), where the percentages are of those energies' mean size. The clean slab has no moment in rev-vdW-DF2, but r²SCAN+rVV10 has a magnetic state that is 20 meV an atom lower, which isn't used.", "method": "Plane-wave PAW DFT in our DFT code. rev-vdW-DF2 made the structures and vibrations, from starts that learned potentials proposed, and r²SCAN+rVV10, optB88-vdW and RPBE are single points on those structures. optB88-vdW is close kin to rev-vdW-DF2, so their agreement shows little. RPBE has no dispersion, so it binds large fragments too weakly, to the slab and to each other. A star marks what is adsorbed. Energies are electronic, with no zero-point energy unless they say so. PET-MAD ran with D3 dispersion. The slab is Co48Si48, with its lowest 48 atoms held, in a cell of 1.17 nm² by 27.5 Å, with a dipole correction. Its k-mesh is 2×2 shifted for structures and 3×3 for energies, which are extrapolated from a Gaussian smearing of 0.2 eV. Each energy had a search for lower electronic states. rev-vdW-DF2's also tested for a magnet, and the other methods have spin only where it found one. In a bond or a structure the slab's atoms are marked (s) and the layer's (l), and z is from the slab's highest atom under the layer alone. Atoms count as bonded within 1.22 times the sum of their covalent radii plus 0.1 Å, and hollows of different stacking aren't told apart. Wavenumbers are with the slab held still, so by the reduced mass the stretch of a bond to one of its atoms is too low, by up to about half where that atom is much the lighter. The layer is held still too, so the stretch of a heavy atom's bond to one of its light atoms can be several times too low. The layer serves as the surface. Its atoms stay near their places in the lowest arrangement found in which all touch the slab, and none of the slab's moves by over about 1.8 Å. Each energy is taken against that layer alone. Whatever the equation names is added to the whole layer. Whether such a layer would form, or last at a process's temperature, isn't tested here. Each reactant and product is at its lowest found, in a cell of its own with the whole layer. But SiH3CH3* was sought by landing the free molecule, so a lower form may lie behind a barrier. A path may pass through such a form, and the values still count from the given one.", "the_layer_alone_in_rev-vdW-DF2": {"copies_by_their_bonds": {"Si to 1 Co and 1 Si": 6, "Si to 2 Co and 1 Si": 3, "Si to 1 Co": 2, "Si to 2 Co and 2 Si": 2, "Si to 1 Si": 2, "Si to 2 Co and 3 Si": 1}, "contacts_of_bonding_length_between_copies": {"Si–Si": 22}}, "search": "The learned potential PET-MAD began 18 scans and 40 guesses with the bonds half made, and refined the lowest. DFT tried 3 of its lowest paths, and a lower one may exist. Moves between sites are taken to be faster than the step.", "known_errors": ["Against 15 barriers of small molecules on Ru, Rh, Ir and NiAl, derived from measurements (three are those of functionals that match molecular beams, one of them RPBE), the mean absolute error was 0.41 eV (46% of the mean size) in rev-vdW-DF2, 0.50 (55%) in r²SCAN+rVV10, 0.35 (39%) in optB88-vdW and 0.16 (18%) in RPBE. On average rev-vdW-DF2 put the 7 from the gas 0.56 eV (77%) too low, the 5 splittings on the surface 0.29 eV (31%) too low and the 3 recombinations 0.28 eV (22%) too high. In rev-vdW-DF2, 29 differences between them of over 0.2 eV (0.87 on average) were 58% off, and 86% had the right sign. So rev-vdW-DF2 missed our pass mark (0.2 eV and 25%, with differences under 50% off and 85% right in sign). RPBE met it. Trends between faces are barely tested. No measured case had a halogen, a precursor or a large ligand, or was on Mo or a silicide.", "That check is of clean faces. Among spectators only two values were checked, water's binding among O on Ru and CO's barrier to burning among O on Rh (with 0.44 of a layer, against the measured 0.5), and the mean absolute error was 0.18 eV (20% of the mean size) in rev-vdW-DF2, 0.33 (37%) in r²SCAN+rVV10, 0.18 (21%) in optB88-vdW and 0.27 (30%) in RPBE. These are too few for a pass.", "A lower arrangement may exist. A fragment that is no step's reactant has seldom had such a start.", "Of 161 random states and tops on covered faces, a search twice as long from another seed found one lower by over 0.1 eV for 29 (18%), by 1.12 eV at most, and only a higher one for 25. It found one for 1 of the 2 that had none.", "In 14 random cases with no spin in the narrower cells, VASP's r²SCAN+rVV10 gave the saddles' heights over their two ends within 0.008 eV of this program's on average (1.0% of their mean size), and 0.04 eV at worst."], "outcome": "The top is a saddle that was converged on DFT's forces, with a negative curvature along its mode. DFT relaxations from its two sides gave the structures before and after it. Those could stop at 0.05 eV/Å, so either may be a shelf and no true minimum.", "top_above_the_reactants_eV": {"covered": {"rev-vdW-DF2": 0.61, "r²SCAN+rVV10": 0.59, "optB88-vdW": 0.72, "RPBE": 0.75, "range": "0.16 eV, 24% of their mean size (0.13 eV without RPBE)"}, "clean": {"rev-vdW-DF2": 0.2, "r²SCAN+rVV10": 0.23, "optB88-vdW": 0.23, "RPBE": 0.22}}, "top_above_the_free_molecule_eV": {"covered": {"rev-vdW-DF2": 0.27, "r²SCAN+rVV10": 0.27, "optB88-vdW": 0.3, "RPBE": 0.94, "range": "0.67 eV, 151% of their mean size (0.03 eV without RPBE)", "signs": "agree"}, "clean": {"rev-vdW-DF2": -1.01, "r²SCAN+rVV10": -1.25, "optB88-vdW": -0.88, "RPBE": -0.3}}, "top_above_the_products_eV": {"covered": {"rev-vdW-DF2": 1.61, "r²SCAN+rVV10": 1.67, "optB88-vdW": 1.73, "RPBE": 1.98, "range": "0.37 eV, 21% of their mean size (0.12 eV without RPBE)"}, "clean": {"rev-vdW-DF2": 0.48, "r²SCAN+rVV10": 0.54, "optB88-vdW": 0.41, "RPBE": 0.39}}, "reaction_energy_eV": {"covered": {"rev-vdW-DF2": -1.0, "r²SCAN+rVV10": -1.07, "optB88-vdW": -1.02, "RPBE": -1.23, "range": "0.23 eV, 21% of their mean size (0.07 eV without RPBE)", "signs": "agree"}, "clean": {"rev-vdW-DF2": -0.27, "r²SCAN+rVV10": -0.32, "optB88-vdW": -0.18, "RPBE": -0.16}}, "rise_of_the_top_from_the_clean_face_eV": {"rev-vdW-DF2": 1.29, "r²SCAN+rVV10": 1.51, "optB88-vdW": 1.18, "RPBE": 1.23, "range": "0.33 eV, 25% of their mean size (0.33 eV without RPBE)", "signs": "agree"}, "rates": {"about": "By transition-state theory, at kT/h over the highest in free energy of the top and the two sides, with no tunnelling, diffusion or count of equivalent paths. Where two fragments meet, a constant is per site, and is to be multiplied by both coverages. The adsorbate's atoms vibrate harmonically on a rigid slab, with imaginary modes and those under 50 cm⁻¹ raised to that, which understates the entropy of what is loosely bound. They leave out the layer's own vibrations and the entropy of its arrangements.", "°C": [200, 300, 400], "forward": {"rev-vdW-DF2_zero_point_change_to_the_top_eV": -0.08, "rev-vdW-DF2_prefactor_over_the_top_at_300_°C_per_s": "2.1e+11", "log10_rate_constant_per_s": {"rev-vdW-DF2": [5.7, 6.7, 7.4], "r²SCAN+rVV10": [5.8, 6.8, 7.5], "optB88-vdW": [4.5, 5.7, 6.6], "RPBE": [4.2, 5.4, 6.3], "range": [1.6, 1.4, 1.2], "range_without_RPBE": [1.3, 1.1, 0.9]}}, "backward": {"rev-vdW-DF2_zero_point_change_to_the_top_eV": -0.08, "rev-vdW-DF2_prefactor_over_the_top_at_300_°C_per_s": "3.8e+12", "log10_rate_constant_per_s": {"rev-vdW-DF2": [-3.8, -0.9, 1.2], "r²SCAN+rVV10": [-4.4, -1.4, 0.7], "optB88-vdW": [-5.1, -2.0, 0.2], "RPBE": [-7.7, -4.2, -1.6], "range": [3.9, 3.3, 2.8], "range_without_RPBE": [1.3, 1.1, 1.0]}}, "from_the_gas": {"about": "Of an ideal gas that is trapped at every collision, and then either leaves or takes this step, on 15 sites a nm².", "collisions_per_site_and_s_at_10_Pa": [12000.0, 11000.0, 10000.0], "log10_chance_per_collision": {"rev-vdW-DF2": [-5.8, -5.2, -4.8], "r²SCAN+rVV10": [-5.7, -5.2, -4.8], "optB88-vdW": [-6.1, -5.5, -5.0], "RPBE": [-12.9, -11.1, -9.8], "range": [7.2, 5.9, 5.0], "range_without_RPBE": [0.4, 0.3, 0.2]}}}, "in_rev-vdW-DF2": {"apart": {"SiH3CH3*": "no bond to the slab", "SiH2CH3*": "Si to 1 Si", "H*": "H to 1 Si"}, "along_the_path": {"before": {"eV_against_the_top_on_the_structures_mesh": -0.59, "parting_Si5–H8_Å": 1.5, "bonded": "no bond to the slab"}, "top": {"eV_against_the_top_on_the_structures_mesh": 0.0, "parting_Si5–H8_Å": 1.68, "bonded": "Si to 1 Si; H to 1 Si"}, "after": {"eV_against_the_top_on_the_structures_mesh": -1.05, "parting_Si5–H8_Å": 4.1, "bonded": "Si to 1 Si; H to 1 Si"}}, "at_the_top": {"bonds_to_the_slab_Å": {"Si5–Si(l)": [2.78], "H8–Si(l)": [1.85]}, "own_bonds_Å": {"C1–H2": 1.1, "C1–H3": 1.1, "C1–H4": 1.1, "C1–Si5": 1.88, "Si5–H6": 1.5, "Si5–H7": 1.5, "Si5–H8": 1.68}, "bader_charge_e": -0.15, "bader_charges_e": {"C1": -0.72, "H2": 0.01, "H3": 0.01, "H4": 0.02, "Si5": 2.35, "H6": -0.65, "H7": -0.65, "H8": -0.53}, "work_function_eV": {"the_layer_alone": 4.54, "with_it": 4.36}, "wavenumbers_cm-1": "331i 59 67 92 145 192 256 462 534 625 674 797 823 860 920 1196 1230 1397 1404 2062 2107 2934 3011 3019", "structure_Å": "C1 0.00 0.00 4.78; H2 0.11 -1.09 4.80; H3 0.84 0.43 4.22; H4 0.05 0.37 5.82; Si5 -1.65 0.50 4.04; H6 -2.72 -0.06 4.94; H7 -1.84 1.99 4.05; H8 -1.16 0.47 2.43; Si(l) -3.08 -1.01 2.20; Si(l) 0.14 0.52 1.12"}}, "notes": ["SiH3CH3* is bound differently on the clean face (Si to 1 Co and 1 Si; H to 1 Si; H to 1 Co), so the two faces' values are of unlike states.", "SiH3CH3* is taken as it lands from the gas, with no full bond from its Si to the slab. A form with one may be much lower, and may be the one in which it lands on another face.", "The two faces' tops are bound in unlike ways, so their difference includes a change of path.", "In RPBE the reactant lies above the free molecule at this structure, so barriers and rates from that state mean little there."], "doubts": ["Some of these results are doubtful; see the notes after them."], "notes_on_the_results": {"doubts": ["On PET-MAD 10 of 40 starts of SiH3CH3* on the clean face broke up, so it may split as it lands. Its state is only the lowest that stayed whole."]}, "run_times": ["a search for a fragment's layers with the learned potential PET-MAD (120 atoms): 4,148 s on 16 vCPUs (AMD EPYC).", "anneals by molecular dynamics, and relaxations with a learned potential, and not DFT (112 atoms): 157 s on one shared H100.", "relaxations with a learned potential, and not DFT (112 atoms): 2 s on one shared H100.", "rev-vdW-DF2 relaxation of a slab in our DFT code, 5 runs (112 atoms): 84 to 185 s each on 16 vCPUs (AMD EPYC, Intel Xeon).", "rev-vdW-DF2 single point on a slab in our DFT code, with a search for lower electronic states, 4 runs (112 to 120 atoms): 28 to 774 s each on 16 vCPUs (AMD EPYC, Intel Xeon).", "a search for a fragment's poses with the learned potential PET-MAD (120 atoms): 363 s on 16 vCPUs (Intel Xeon).", "a search for a step's saddles with the learned potential PET-MAD (120 atoms): 2,262 s on 16 vCPUs (Intel Xeon).", "rev-vdW-DF2 search for a saddle and its ends in our DFT code, with the learned potential PET-MAD choosing the steps (120 atoms): 1,713 s on 16 vCPUs (AMD EPYC).", "r²SCAN+rVV10 single point on a slab in our DFT code, with a search for lower electronic states, 2 runs (112 to 120 atoms): 192 to 271 s each on 16 vCPUs (AMD EPYC, Intel Xeon).", "optB88-vdW single point on a slab in our DFT code, with a search for lower electronic states, 2 runs (112 to 120 atoms): 52 to 100 s each on 16 vCPUs (AMD EPYC).", "RPBE single point on a slab in our DFT code, with a search for lower electronic states, 2 runs (112 to 120 atoms): 97 to 101 s each on 16 vCPUs (AMD EPYC, Intel Xeon).", "rev-vdW-DF2 force constants of an adsorbate by finite differences in our DFT code, 2 runs (120 atoms): 667 to 1,036 s each on 16 vCPUs (Intel Xeon)."]}